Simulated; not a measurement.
{"formula": "Sr2SiO4", "space_group": "Pnma", "property": "large polarons", "method": {"name": "r²SCAN, by Fröhlich's model and Feynman's solution of it, from the band masses, the Born charges and the vibrations at Γ", "program": "dft", "known_error": "In our tests on six simple semiconductors and halides, the electrons' coupling lay within 20% of the value that follows from measurements in five (listed by Devreese, arXiv:cond-mat/0004497) and was half of it in CuCl (whose measured phonon we took from memory), and holes, edges of d or f bands and compounds of Pb, Bi or Po weren't tested."}, "notes": ["Masses are in electron masses, at the polar phonons' energy from each band edge, and α is the Fröhlich coupling. The model leaves out short-range forces, which can trap a carrier whatever its α.", "The remaining notes are on the crystal's structure and ground state.", "A real form can lie above another if it is made at high pressure or temperature. DFT can also misrank two forms, as r²SCAN puts rutile above anatase, and hcp Co above bcc.", "The gap in r²SCAN is typically 20 to 30% too narrow, by our tests."], "caution": "Some of these results are doubtful; see the notes after them.", "structure": {"cell": {"a": 7.076, "b": 5.601, "c": 9.82}, "sites": [["Sr", "4c", 0.0038, 0.25, 0.1965], ["Sr", "4c", 0.3449, 0.25, 0.9253], ["Si", "4c", 0.2788, 0.25, 0.5795], ["O", "4c", 0.0072, 0.25, 0.9259], ["O", "4c", 0.1844, 0.25, 0.426], ["O", "8d", 0.1982, 0.012, 0.6549]], "relaxed_in": "r²SCAN", "starting_structure": "a calculated one from the Materials Project"}, "values": {"electron_frohlich_coupling": null, "electron_polaron_binding_meV": null, "electron_polaron_mass_m_e": null, "hole_frohlich_coupling": null, "hole_polaron_binding_meV": null, "hole_polaron_mass_m_e": null, "mean_longitudinal_polar_phonon_meV": null}, "ground_state": {"method": "r²SCAN", "program": "dft", "energy_above_hull_meV_per_atom": 6, "magnetic_order": "none"}, "notes_on_the_results": {"notes": ["A vibration at Γ is imaginary, at 55i cm⁻¹, so the crystal would distort. That vibration's kinetic energy is 97% O.", "ε∞ is 3.10. What follows is for the undistorted crystal, and leaves out any vibration that stays imaginary with the long wave's own field. By the others, 1/ε∞ − 1/ε₀, as a mean over directions, is 0.261. The longitudinal polar modes that screen most lie between 20 and 124 meV. One mean stands for them only roughly. Of all this, only ε∞ counts as a value.", "Electrons, at Γ: the conductivity mass is 0.44, and α uses ⟨√m⟩² = 0.45. Summed over the polar modes, α is 3.14, and with a mean phonon of 46 meV the length √(ħ/2mω) is 13.6 Å. The polaron is bound by 152 meV, and its mass is 0.87. None of these numbers for the electrons counts as a value, since the crystal would distort.", "Holes, at Γ: the conductivity mass is 2.2, and α uses ⟨√m⟩² = 2.6. Summed over the polar modes, α is 7.56, and with a mean phonon of 46 meV the length √(ħ/2mω) is 5.6 Å. The polaron is bound by 415 meV, and its mass is 48. The polaron's binding and mass are unsure, since so strongly coupled a carrier may well trap itself and hop, which a large polaron's model doesn't describe. Another valley, 0.09 eV further from the gap, is left out. None of these numbers for the holes counts as a value, since the crystal would distort.", "The remaining notes are on the crystal's structure and ground state.", "The crystal lies 6 meV per atom above another structure of this formula, one from the Materials Project in space group P2_1/c."]}, "run_times": {"this_property": ["r²SCAN DFPT Γ-point phonons, permittivity and Born charges with their ground state (28 atoms, 24 k-points): 11 min on 16 vCPUs (AMD EPYC).", "r²SCAN single point with band energies (28 atoms, 24 k-points, bands at 56 k-points): 9 s on 16 vCPUs (AMD EPYC).", "r²SCAN single point with band energies, 3 runs (28 atoms, 24 k-points, bands at 14 k-points): 12 to 13 s each on 4 vCPUs (AMD EPYC), summing to 37 s.", "Together these used 3.1 vCPU-hours."]}}